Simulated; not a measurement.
{"material": "Ibam V₆Si₅(110) on I4/mcm Ta₂Ni(110)", "family": "joints between two conductors", "design": {"substrate": "Ta2Ni", "film": "V6Si5", "fit": 1}, "method": "One abrupt interface between two stoichiometric slabs in vacuum, at 0 K, with the film strained to the substrate. Indices are on the axes of each space group's standard setting. Each crystal was relaxed beforehand in r²SCAN+rVV10 in VASP. The learned potential PET-MAD ranked its faces and endings, and with D3 chose the arrangement, and but for magnetic metals and some other magnets set the film's thinning and inner displacements and each slab's far face, which DFT holds as they are. r²SCAN+rVV10 in our DFT code (PAW, 480 eV, dipole correction) relaxed up to 6 Å on each side of the interface, and the same atoms of each slab alone, for up to three pairs of endings. The values are those of the pair with the highest work of separation less the cost of its two cuts, which is the potential's less what the bare slabs gain in DFT.", "check_against_measurements": {"summary": "The works were compared with published values for 30 pairs. The 6 pairs of solid elements, whose values rest on estimated surface energies, were 0.27 J/m² off (root mean square), but the 24 of a metal on a carbide, nitride or boride, mostly measured as liquid drops and then raised by 28% (the median by which the solid metals' calculated surface energies exceed their liquids' measured surface tensions), were 1.3 J/m² too high on average, and their differences hardly beat predicting none (1.15 against 1.26 J/m²). The work functions of 41 faces, nearly all of elements, were 0.31 eV off, and 0.11 eV too low on average. Works between other compounds, and the distance, are unchecked. About a fifth of the library was added after this comparison: most of its magnets, ordered alloys and semimetals, every crystal of over 24 atoms, and those with Pr, Nd or a noble gas.", "properties": {"work of separation": {"bar": "missed, with an error in a change of 1.18 J/m², against a bar of 0.45 and 1.44 for predicting no change", "least_change_taken_as_resolved": "1.45 J/m²"}, "contact potential": {"bar": "missed, with an error in a change of 0.41 eV, against a bar of 0.30 and 0.82 for predicting no change", "least_change_taken_as_resolved": "0.45 eV"}}}, "warnings": ["Nothing tests how far the two crystals would react in time, or whether this interface could be grown. Other faces, endings or oxygen contents can give very different values."], "caution": "Some of these results are doubtful; see the notes after them.", "substrate": {"formula": "Ta2Ni", "space_group": "I4/mcm", "lattice_lengths_A": [6.167, 6.167, 4.831], "face": "(110)", "cells_in_the_ending": 1, "outer_planes_before_relaxing": "Ta₂, Ta at 1.4 Å, Ni₂ at 2.2 Å, Ta at 3.0 Å", "on_the_relaxed_bare_face": "each element's outermost atom lies at a depth of 0.0 Å for Ta and 2.1 Å for Ni", "bare_work_function_eV": 3.97}, "film": {"formula": "V6Si5", "space_group": "Ibam", "lattice_lengths_A": [7.438, 15.801, 4.793], "face": "(110)", "cells_in_the_ending": 1, "outer_planes_before_relaxing": "Si, V₃Si at 0.6 Å, V at 1.1 Å, V at 1.5 Å", "on_the_relaxed_bare_face": "each element's outermost atom lies at a depth of 0.0 Å for Si and 0.6 Å for V", "note": "The lattice lengths are the unstrained crystal's, and the bare levels the strained film's.", "bare_work_function_eV": 4.94}, "fit": "2 cells of V₆Si₅(110) on 4 of Ta₂Ni(110), with [001] along [001], in 84.3 Å² and 160 atoms; the film is strained by +0.8% and −0.1% in the plane and −0.1% along its normal", "values": {"work_of_separation_J_per_m2": 5.02, "shortest_distance_across_A": 2.52, "contact_potential_eV": 0.97}, "standard_errors": {"work_of_separation_J_per_m2": 0.05, "contact_potential_eV": 0.05, "shortest_distance_across_A": 0.04}, "definitions": {"work_of_separation_J_per_m2": "The energy to part the interface into two relaxed slabs, with the film still strained.", "shortest_distance_across_A": "The shortest distance between an atom of the substrate and one of the film.", "contact_potential_eV": "The film's work function less the substrate's, on the bare faces that join.", "standard_errors": "Rough allowances for tied endings, a field in a slab, charge in r²SCAN's bands or a semimetal's gap on the k-mesh. They aren't statistical, and leave out the method's own error."}, "search": ["the learned potential PET-MAD, with D3's dispersion, relaxed 48 placings of 6 pairs of endings, and has a work of separation of 5.43 J/m² for this one", "Ta₂Ni ends, before relaxing and in one cell of its face, in Ta₂, Ta at 1.4 Å, Ni₂ at 2.2 Å, Ta at 3.0 Å", "V₆Si₅ ends, before relaxing and in one cell of its face, in Si, V₃Si at 0.6 Å, V at 1.1 Å, V at 1.5 Å"], "other_endings": ["in the same DFT with V₆Si₅ ending in Si, Si at 0.4 Å, Si at 0.7 Å, V₃Si at 1.4 Å, which ranks 0.11 J/m² behind: contact potential +1.08 eV and work of separation 4.91 J/m², with a bare work function of 5.04 eV for V₆Si₅ and Si–Ta nearest across (its joined cell's furthest atom, of Si, moved 0.92 Å)", "in the same DFT with Ta₂Ni ending in Ni₂, Ta at 0.8 Å, Ta₂ at 2.2 Å and V₆Si₅ ending in Si, Si at 0.4 Å, Si at 0.7 Å, V₃Si at 1.4 Å, which ranks 0.49 J/m² behind: contact potential +0.69 eV and work of separation 4.71 J/m², with a bare work function of 4.36 eV for Ta₂Ni, a bare work function of 5.04 eV for V₆Si₅ and Si–Ni nearest across (its joined cell's furthest atom, of Si, moved 1.33 Å; less sure, for a rearranged joined cell and the start of a reaction or of mixing)", "another pair of endings ties with the first, in this ranking or in the potential's alone, so its values could have come first"], "bonding": "shortest distance across 2.52 Å (Si–Ta, the film's atom first); contacts within 1.17 times their covalent radii and 0.7 Å of both atoms' shortest: Si–Ta 9.5 per nm² at 2.52–2.58 Å, V–Ta 28.5 per nm² at 2.61–3.22 Å", "structure": {"cell_A": [[4.831, 0.0, 0.0], [0.0, 17.442, 0.0], [0.0, 0.0, 40.32]], "symbols": "Ta Ni Ni Ta Ta Ta Ta Ni Ni Ta Ta Ta Ta Ni Ni Ta Ta Ta Ta Ni Ni Ta Ta Ta Ta Ni Ni Ta Ta Ta Ta Ni Ni Ta Ta Ta Ta Ni Ni Ta Ta Ta Ta Ni Ni Ta Ta Ta Ta Ni Ni Ta Ta Ta Ta Ni Ni Ta Ta Ta Ta Ni Ni Ta Ta Ta Ta Ni Ni Ta Ta Ta Si Si Si Si V V V V V V Si Si Si Si V V V V V V Si Si Si Si Si Si V V V V V V Si Si Si Si V V V V V V Si Si Si Si Si Si V V V V V V Si Si Si Si V V V V V V Si Si Si Si Si Si V V V V V V Si Si Si Si V V V V V V Si Si", "substrate_atoms": 72, "positions_from_the_learned_potential_A": [[2.41, 10.9, 7.26], [1.21, 13.08, 7.71], [3.62, 13.08, 7.71], [4.83, 10.9, 8.59], [2.41, 12.29, 9.92], [2.41, 9.52, 9.92], [0.0, 10.9, 11.3], [3.62, 13.08, 12.07], [1.21, 13.08, 12.07], [2.42, 10.9, 12.86], [0.0, 12.29, 14.23], [0.0, 9.52, 14.22], [2.42, 10.91, 15.61], [1.22, 13.09, 16.41], [3.63, 13.09, 16.39], [0.01, 10.91, 17.15], [2.46, 12.28, 18.52], [2.47, 9.52, 18.46], [4.83, 15.27, 7.26], [3.62, 0.0, 7.71], [1.21, 0.0, 7.71], [2.41, 15.26, 8.59], [4.83, 16.65, 9.92], [4.83, 13.88, 9.92], [2.42, 15.26, 11.3], [1.21, 0.0, 12.07], [3.62, 0.0, 12.07], [4.83, 15.26, 12.86], [2.42, 16.64, 14.23], [2.42, 13.88, 14.24], [0.0, 15.25, 15.65], [3.62, 17.42, 16.39], [1.21, 17.42, 16.36], [2.42, 15.26, 17.34], [0.05, 16.64, 18.51], [4.8, 13.87, 18.55], [2.41, 2.18, 7.26], [1.21, 4.36, 7.71], [3.62, 4.36, 7.71], [4.83, 2.18, 8.59], [2.41, 3.57, 9.92], [2.41, 0.8, 9.92], [0.0, 2.18, 11.3], [3.62, 4.36, 12.07], [1.21, 4.36, 12.07], [2.42, 2.18, 12.86], [4.83, 3.57, 14.23], [4.83, 0.8, 14.22], [2.41, 2.18, 15.61], [1.21, 4.37, 16.39], [3.61, 4.37, 16.41], [4.82, 2.18, 17.14], [2.36, 3.55, 18.52], [2.36, 0.8, 18.45], [4.83, 6.54, 7.26], [3.62, 8.72, 7.71], [1.21, 8.72, 7.71], [2.41, 6.54, 8.59], [4.83, 7.93, 9.92], [4.83, 5.16, 9.92], [2.42, 6.54, 11.3], [1.21, 8.72, 12.07], [3.62, 8.72, 12.07], [4.83, 6.54, 12.86], [2.41, 7.92, 14.23], [2.41, 5.16, 14.24], [4.83, 6.53, 15.65], [3.63, 8.7, 16.36], [1.21, 8.7, 16.39], [2.41, 6.53, 17.34], [4.78, 7.91, 18.51], [0.03, 5.14, 18.55], [1.2, 13.8, 33.06], [1.2, 16.14, 32.7], [3.62, 1.44, 31.99], [3.62, 14.26, 31.99], [3.62, 16.56, 31.6], [0.04, 12.23, 31.5], [2.37, 12.23, 31.49], [1.2, 0.68, 31.08], [1.21, 14.75, 30.75], [3.62, 1.44, 29.53], [3.62, 11.48, 29.52], [4.82, 16.46, 29.46], [2.42, 16.46, 29.46], [1.2, 12.82, 29.36], [3.62, 14.11, 29.34], [1.2, 0.76, 28.2], [1.2, 14.82, 27.72], [4.83, 12.05, 27.37], [2.41, 12.05, 27.37], [3.62, 16.36, 27.31], [3.62, 1.24, 27.12], [3.62, 14.07, 26.65], [1.2, 16.88, 26.27], [1.2, 1.82, 25.92], [1.2, 13.35, 25.54], [3.62, 0.01, 25.15], [1.18, 11.06, 24.78], [4.83, 15.36, 24.8], [2.43, 15.36, 24.84], [3.64, 12.57, 24.43], [1.19, 0.53, 23.97], [1.16, 13.34, 23.05], [3.52, 14.54, 22.8], [4.83, 2.26, 22.56], [2.39, 2.3, 22.65], [1.35, 15.93, 22.69], [3.68, 17.16, 22.82], [3.62, 12.69, 21.2], [1.24, 0.48, 21.17], [4.79, 15.27, 20.83], [2.4, 15.31, 20.29], [0.0, 2.22, 19.7], [1.21, 13.04, 20.64], [3.65, 0.11, 20.52], [3.61, 5.07, 33.06], [3.62, 7.42, 32.7], [1.2, 10.16, 31.99], [1.2, 5.54, 31.99], [1.2, 7.84, 31.6], [2.45, 3.51, 31.5], [4.79, 3.51, 31.49], [3.62, 9.4, 31.08], [3.62, 6.03, 30.75], [1.2, 10.16, 29.53], [1.2, 2.76, 29.52], [2.41, 7.74, 29.46], [0.0, 7.74, 29.46], [3.62, 4.1, 29.36], [1.21, 5.39, 29.34], [3.62, 9.48, 28.2], [3.62, 6.1, 27.72], [2.41, 3.33, 27.37], [4.83, 3.33, 27.37], [1.2, 7.64, 27.31], [1.21, 9.97, 27.12], [1.2, 5.35, 26.65], [3.62, 8.16, 26.27], [3.62, 10.54, 25.92], [3.62, 4.63, 25.54], [1.2, 8.73, 25.15], [3.64, 2.33, 24.78], [2.4, 6.64, 24.84], [4.82, 6.63, 24.8], [1.18, 3.85, 24.43], [3.63, 9.26, 23.96], [3.66, 4.62, 23.04], [1.3, 5.82, 22.8], [2.43, 11.02, 22.65], [4.83, 10.98, 22.55], [3.47, 7.21, 22.69], [1.14, 8.44, 22.82], [1.2, 3.97, 21.21], [3.58, 9.2, 21.16], [2.42, 6.57, 20.3], [0.03, 6.55, 20.83], [0.04, 10.94, 19.71], [3.62, 4.29, 20.64], [1.18, 8.81, 20.52]], "relaxed_positions_A": [[2.41, 10.9, 7.26], [1.21, 13.08, 7.71], [3.62, 13.08, 7.71], [4.83, 10.9, 8.59], [2.41, 12.29, 9.92], [2.41, 9.52, 9.92], [0.0, 10.9, 11.3], [3.62, 13.08, 12.07], [1.21, 13.08, 12.07], [2.42, 10.9, 12.86], [0.01, 12.28, 14.25], [0.0, 9.51, 14.23], [2.43, 10.89, 15.64], [1.24, 13.07, 16.45], [3.63, 13.08, 16.43], [0.01, 10.89, 17.23], [2.5, 12.24, 18.63], [2.46, 9.48, 18.51], [4.83, 15.27, 7.26], [3.62, 0.0, 7.71], [1.21, 0.0, 7.71], [2.41, 15.26, 8.59], [4.83, 16.65, 9.92], [4.83, 13.88, 9.92], [2.42, 15.26, 11.3], [1.21, 0.0, 12.07], [3.62, 0.0, 12.07], [4.83, 15.26, 12.86], [2.42, 16.63, 14.23], [2.42, 13.86, 14.26], [0.01, 15.23, 15.68], [3.61, 17.41, 16.4], [1.21, 17.4, 16.37], [2.43, 15.23, 17.4], [0.07, 16.62, 18.51], [4.82, 13.84, 18.59], [2.41, 2.18, 7.26], [1.21, 4.36, 7.71], [3.62, 4.36, 7.71], [4.83, 2.18, 8.59], [2.41, 3.57, 9.92], [2.41, 0.8, 9.92], [0.0, 2.18, 11.3], [3.62, 4.36, 12.07], [1.21, 4.36, 12.07], [2.42, 2.18, 12.86], [4.82, 3.56, 14.25], [4.83, 0.79, 14.23], [2.4, 2.17, 15.63], [1.2, 4.36, 16.43], [3.59, 4.35, 16.45], [4.82, 2.17, 17.21], [2.32, 3.52, 18.63], [2.37, 0.76, 18.51], [4.83, 6.54, 7.26], [3.62, 8.72, 7.71], [1.21, 8.72, 7.71], [2.41, 6.54, 8.59], [4.83, 7.93, 9.92], [4.83, 5.16, 9.92], [2.42, 6.54, 11.3], [1.21, 8.72, 12.07], [3.62, 8.72, 12.07], [4.83, 6.54, 12.86], [2.41, 7.91, 14.24], [2.41, 5.14, 14.26], [4.82, 6.51, 15.68], [3.62, 8.68, 16.38], [1.22, 8.69, 16.4], [2.4, 6.51, 17.4], [4.76, 7.9, 18.51], [0.01, 5.12, 18.59], [1.2, 13.86, 33.14], [1.2, 16.21, 32.78], [3.62, 1.5, 32.07], [3.62, 14.32, 32.07], [3.62, 16.62, 31.68], [0.04, 12.3, 31.58], [2.37, 12.3, 31.57], [1.2, 0.75, 31.16], [1.21, 14.82, 30.83], [3.62, 1.5, 29.61], [3.62, 11.54, 29.6], [4.82, 16.53, 29.54], [2.42, 16.53, 29.54], [1.2, 12.88, 29.44], [3.62, 14.17, 29.42], [1.2, 0.83, 28.28], [1.2, 14.88, 27.8], [4.83, 12.11, 27.45], [2.41, 12.11, 27.45], [3.62, 16.42, 27.39], [3.62, 1.31, 27.2], [3.62, 14.14, 26.73], [1.2, 16.95, 26.35], [1.2, 1.88, 26.0], [1.2, 13.42, 25.62], [3.6, 0.06, 25.21], [1.17, 11.12, 24.85], [4.83, 15.42, 24.86], [2.42, 15.42, 24.89], [3.66, 12.63, 24.5], [1.16, 0.59, 24.05], [1.18, 13.46, 23.11], [3.53, 14.6, 22.86], [4.84, 2.32, 22.62], [2.4, 2.36, 22.73], [1.37, 16.02, 22.72], [3.7, 17.23, 22.87], [3.63, 12.74, 21.29], [1.32, 0.6, 21.17], [4.83, 15.27, 20.89], [2.43, 15.31, 20.38], [-0.12, 2.22, 19.82], [1.23, 13.07, 20.71], [3.7, 0.07, 20.55], [3.61, 5.14, 33.14], [3.62, 7.49, 32.78], [1.2, 10.22, 32.07], [1.2, 5.6, 32.07], [1.2, 7.9, 31.68], [2.45, 3.58, 31.58], [4.79, 3.58, 31.57], [3.62, 9.47, 31.16], [3.62, 6.1, 30.83], [1.2, 10.22, 29.61], [1.2, 2.82, 29.6], [2.41, 7.81, 29.54], [0.0, 7.81, 29.54], [3.62, 4.16, 29.44], [1.21, 5.45, 29.42], [3.62, 9.55, 28.28], [3.62, 6.16, 27.8], [2.41, 3.39, 27.45], [4.83, 3.39, 27.45], [1.2, 7.7, 27.39], [1.2, 10.03, 27.2], [1.2, 5.42, 26.73], [3.62, 8.23, 26.35], [3.62, 10.61, 26.0], [3.62, 4.69, 25.62], [1.22, 8.79, 25.21], [3.65, 2.39, 24.85], [2.4, 6.7, 24.89], [4.82, 6.7, 24.86], [1.16, 3.91, 24.5], [3.67, 9.31, 24.05], [3.64, 4.74, 23.1], [1.29, 5.88, 22.86], [2.43, 11.08, 22.73], [4.82, 11.04, 22.62], [3.46, 7.3, 22.72], [1.12, 8.51, 22.87], [1.2, 4.02, 21.3], [3.51, 9.33, 21.16], [2.39, 6.57, 20.38], [-0.01, 6.54, 20.89], [0.17, 10.94, 19.84], [3.6, 4.33, 20.71], [1.13, 8.77, 20.55]], "largest_force_eV_per_A": 0.069}, "notes_on_the_results": {"warnings": ["The joined cell has rearranged, moving an atom of V in V₆Si₅ by 1.4 Å, and another search could end elsewhere."]}, "run_times": ["structure search with the learned potential PET-MAD and D3 (160 atoms): 389 s on 16 vCPUs (AMD EPYC).", "r²SCAN+rVV10 relaxation of a slab in our DFT code, 7 runs (72 to 160 atoms): 56 to 1,255 s each on 16 vCPUs (AMD EPYC).", "r²SCAN+rVV10 single point of a slab in our DFT code, 2 runs (160 atoms): 320 to 365 s each on 60 vCPUs (Intel Xeon).", "r²SCAN+rVV10 single point of a slab in our DFT code, 5 runs (72 to 160 atoms): 39 to 476 s each on 16 vCPUs (AMD EPYC)."]}